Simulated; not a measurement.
{"formula": "TlHg2MnCl8", "space_group": "P-1", "property": "Bader charges", "method": {"name": "r²SCAN+U+rVV10 (U = 1.7 eV on Mn), with Bader's analysis of the density", "program": "our DFT code", "known_error": "In our tests on over 100 crystals, our DFT code's and VASP's mean charges of an element differed by 0.01 e in the median, and by about 0.3 e at most, in perchlorates, where our DFT code's match a calculation with all the electrons."}, "notes": ["Sites are numbered by element in the order of the structure's list, and are given only where an element's atoms differ by 0.05 e or more.", "A Bader charge is not an oxidation state: in a salt it's usually smaller, and in an alloy it also counts how the atoms share the space.", "Our own script averages the atoms' charges, and gives any maximum of the density on a bond between two like atoms of a non-metal or metalloid to those atoms.", "The values leave out spin–orbit coupling.", "The remaining notes are on the crystal's structure and ground state.", "In our tests on five chlorides and bromides, the gap in r²SCAN with a U was up to 1.5 eV too narrow.", "r²SCAN+U+rVV10 can choose the wrong magnetic order, or give one to a crystal that really has none."], "caution": "The crystal's structure or ground state is in some doubt; see the notes after the results.", "structure": {"cell": {"a": 6.331, "b": 6.133, "c": 8.783, "alpha": 112.89, "beta": 92.53, "gamma": 101.64}, "sites": [["Tl", "1a", 0, 0, 0], ["Hg", "2i", 0.4671, 0.721, 0.2261], ["Mn", "1b", 0, 0, 0.5], ["Cl", "2i", 0.0673, 0.6542, 0.2249], ["Cl", "2i", 0.2325, 0.8938, 0.6596], ["Cl", "2i", 0.2847, 0.2649, 0.4724], ["Cl", "2i", 0.506, 0.2876, 0.0897]], "relaxed_in": "r²SCAN+U+rVV10 (U = 1.7 eV on Mn)", "starting_structure": "a calculated one from the Alexandria database"}, "values": {"mean_charges_e": {"Tl": 0.8, "Hg": 0.92, "Mn": 1.6, "Cl": -0.53}, "charges_of_unlike_sites_e": {"Cl1": -0.57, "Cl2": -0.49, "Cl3": -0.55, "Cl4": -0.53}, "mean_basin_volumes_Å3": {"Tl": 31.4, "Hg": 21.8, "Mn": 9.6, "Cl": 27.6}}, "ground_state": {"method": "r²SCAN+U+rVV10", "program": "our DFT code", "energy_above_hull_meV_per_atom": 65, "magnetic_order": "antiferromagnetic"}, "notes_on_the_results": {"notes": ["The remaining notes are on the crystal's structure and ground state.", "The crystal's relaxation moved far from the starting structure."]}, "run_times": {"this_property": ["Our DFT code, r²SCAN+U+rVV10 single point with Bader charges (24 atoms, 72 k-points, spin-polarised): 2.3 min on 16 vCPUs (Intel Xeon)."]}}